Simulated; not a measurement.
{"step": "O–H → H on another O, sought towards the channel's middle, in a cell of charge +1", "site": "one of the stack's own O atoms", "place": "0.1 Å into the amorphous In₃GaZn₂O₈ from interface 1, amorphous In₃GaZn₂O₈ under amorphous Al₂O₃", "stack": "amorphous Al₂O₃ on amorphous In₃GaZn₂O₈", "series": ["a proton's hop in amorphous In₃GaZn₂O₈, towards the channel's middle, in a stack of amorphous Al₂O₃ on amorphous In₃GaZn₂O₈, by its depth at interface 1, amorphous In₃GaZn₂O₈ under amorphous Al₂O₃"], "model": "The clean cell has 270 atoms and is 11.0 × 11.0 Å in the plane. It repeats 15 Å of amorphous In₃GaZn₂O₈ and 12 Å of amorphous Al₂O₃, with no vacuum. The periodic stack has 15 Å of amorphous In₃GaZn₂O₈ and 12 Å of amorphous Al₂O₃, with two abrupt interfaces and no hydrogen. Both glasses were melted and quenched together, with walls to keep their cations from mixing, on the learned potential NEP89, and then annealed on the learned potential PET-MAD, while a restraint kept the layers from polarising along the normal. This one was chosen from 8 that r²SCAN relaxed, by their energies, gaps, built-in fields and odd coordinations. It was quenched as InGaZnO₄, and In then replaced half of the Ga, evenly in depth and on the sites with more neighbours. r²SCAN aged it by keeping whichever of 882 local disturbances lowered it, and relaxed its atoms and its period at a fixed area. The glass rearranged on that replacement, with atoms moving by up to 2.1 Å, so a site may have other neighbours than in the InGaZnO₄ stack. It is one model of many possible local structures.", "method": "Plane-wave PAW DFT in our DFT code, with waves that fade out about a cutoff of 510 eV and end at 561, the one k-point (¼, ¼, ¼) and 0.01 eV of Gaussian smearing. A model of springs sketched routes for this step, with its possible partners and the sides from which they meet. A learned potential followed those, and proposed 2 routes. The meta-GGA r²SCAN took a single point at each one's top, and relaxed the ends of each, with all atoms free in a fixed lattice. It ran a climbing-image nudged elastic band of five inner images on 1 of them. The screened hybrid HSE06 then relaxed that route's ends and band again. The values in the double range-separated hybrid HISS are single points on HSE06's structures. A charge's periodic images are removed by this study's own solution of Komsa and Pasquarello's model for layered dielectrics. A band edge is the bulk's in the same functional, lined up by the potential in its layer. Every functional's start, top and end were solved with a search for lower electronic states. This is one step at one site of one model, and another mechanism can be lower. The energies have no vibrations, tunnelling or temperature.", "known_errors": "Against 10 measured activation energies of H₂'s reaction with dangling bonds and of the H's loss, with zero-point terms, HSE06 was 0.35 eV off on average (16% of their size). That missed our marks, but beat predicting no change between like cases. The others' mean misses were: HISS 0.36 eV (17%), r²SCAN 0.39 eV (18%). At the Si and Ge of a channel, its barriers counted from H₂ in the gas were on average 0.33 eV too low (21%), and its energies to free an H atom 0.48 eV too high (18%). Some of the measured barriers count from H₂ dissolved in the oxide, which could move that first error by 0.1 eV (6%) either way. Those are all in Si, SiGe, SiC or SiO₂, and no other material's, passivant's or step's energy was checked. In 162 cases drawn at random, a wider search from another seed found a top over 0.1 eV lower in r²SCAN for 11, by up to 1.05 eV (65% of its barrier). In 124 cases, VASP's r²SCAN barrier on the same structures differed by 0.01 eV on average (0.9%).", "conventions": "The reaction energy is the end's less the start's. Each is this route's own local minimum, with the reactants or the products side by side, and their lowest form can lie well under it. Atoms keep their numbers in the clean stack, but for added ones and the site's own H, which follow those, and z runs across the layers. Each near atom is given in one periodic image, so a bond may cross the cell's edge. An IAO charge is an atom's charge in our DFT code's intrinsic atomic orbitals. This thin cell's gap is wider than the bulk's, so it can hold a carrier on atoms that it would leave in a thick layer.", "bonds_in_HSE06": {"broken": ["In31–O117", "O83–H271"], "formed": ["O117–H271"]}, "barrier_eV": {"HSE06": 0.43, "HISS": 0.45, "r²SCAN": 0.56}, "reverse_barrier_eV": {"HSE06": 0.74, "HISS": 0.89, "r²SCAN": 0.79}, "reaction_energy_eV": {"HSE06": -0.31, "HISS": -0.44, "r²SCAN": -0.23}, "agreement_of_the_functionals": {"spread_of_the_barrier": "0.13 eV, or 30% of HSE06's barrier", "all_give_the_reaction_energy_one_sign": true}, "paths": {"HSE06": {"distance_along_it_angstrom": [0.0, 0.88, 1.67, 2.32, 3.25, 4.16, 5.09], "uncorrected_energy_eV": [0.0, 0.15, 0.25, 0.45, 0.2, -0.07, -0.29], "lengths_angstrom": {"In31–O117": [2.3, 2.61, 3.28, 3.52, 3.21, 2.94, 2.76], "O83–H271": [0.99, 0.97, 0.98, 1.26, 1.97, 2.54, 3.09], "O117–H271": [2.61, 2.35, 1.77, 1.14, 0.97, 0.96, 0.96]}}, "r²SCAN": {"distance_along_it_angstrom": [0.0, 1.08, 2.0, 2.64, 3.3, 4.02, 4.72], "uncorrected_energy_eV": [0.0, 0.27, 0.58, 0.38, 0.18, -0.09, -0.22], "lengths_angstrom": {"In31–O117": [2.28, 2.73, 3.38, 3.19, 2.95, 2.73, 2.61], "O83–H271": [0.99, 0.97, 1.26, 1.79, 2.21, 2.72, 3.05], "O117–H271": [2.59, 2.16, 1.17, 0.98, 0.97, 0.96, 0.97]}}}, "hydrogen's_vibrations_in_r²SCAN": {"moving_atoms_with_all_others_held": ["H271"], "harmonic_modes_per_cm": {"start": [1003, 1120, 3120], "top": ["551i", 1316, 1683], "end": [712, 803, 3595]}, "zero_point_energy_to_add_eV": {"barrier": {"H": -0.139, "D": -0.098}, "reverse_barrier": {"H": -0.131, "D": -0.093}, "reaction_energy": {"H": -0.008, "D": -0.006}}}, "rates": {"about": "Estimates as (kT/h) exp(−barrier/kT), with any zero-point term above, and with no entropy or tunnelling. They are for atoms that already lie as at that end, so the supply of a reactant isn't in them. A barrier under 0.15 eV has none, nor has a path with no top between its ends, or an end that is held or that lies over a dip. The isotope ratio is from the harmonic partition functions of the modes above. An error of 0.1 eV is a factor of 18 at 125 °C, and of 6 at 400 °C.", "forward at 125 °C": {"log10_per_second": {"HSE06": 9.2, "HISS": 9.0, "r²SCAN": 7.6}, "spread_in_decades": 1.6, "rate_over_that_with_D_for_every_moving_H": 3.5}, "forward at 400 °C": {"log10_per_second": {"HSE06": 11.0, "HISS": 10.8, "r²SCAN": 10.0}, "spread_in_decades": 1.0, "rate_over_that_with_D_for_every_moving_H": 2.2}, "reverse at 125 °C": {"log10_per_second": {"HSE06": 5.2, "HISS": 3.3, "r²SCAN": 4.6}, "spread_in_decades": 1.9, "rate_over_that_with_D_for_every_moving_H": 3.5}, "reverse at 400 °C": {"log10_per_second": {"HSE06": 8.6, "HISS": 7.5, "r²SCAN": 8.2}, "spread_in_decades": 1.1, "rate_over_that_with_D_for_every_moving_H": 2.3}}, "electrons_in_HSE06": {"gap of amorphous In₃GaZn₂O₈, eV": 2.26, "start": {"iao_charges": {"H271": 0.38, "O83": -0.71, "O117": -0.82}}, "top": {"iao_charges": {"H271": 0.36, "O83": -0.83, "O117": -0.78}}, "end": {"iao_charges": {"H271": 0.38, "O83": -0.83, "O117": -0.72}}}, "ends_in_HSE06": {"start": [{"atom": "H271", "bonds_angstrom": {"O83": 0.986}}, {"atom": "O83", "bonds_angstrom": {"H271": 0.986, "Al168": 1.964, "Ga8": 2.054, "In12": 2.256}, "bond_angles_degrees": [91.1, 101.3, 102.1, 103.9, 115.1, 138.9]}, {"atom": "O117", "bonds_angstrom": {"Ga8": 1.821, "In25": 2.117, "In31": 2.303}, "bond_angles_degrees": [106.8, 109.4, 121.6]}], "end": [{"atom": "H271", "bonds_angstrom": {"O117": 0.963}}, {"atom": "O83", "bonds_angstrom": {"Ga8": 1.815, "Al168": 1.83, "In12": 2.077}, "bond_angles_degrees": [96.2, 121.6, 136.3]}, {"atom": "O117", "bonds_angstrom": {"H271": 0.963, "Ga8": 1.92, "In25": 2.242}, "bond_angles_degrees": [108.1, 109.9, 111.4]}]}, "near_atoms_in_HSE06_angstrom": {"start": {"H271": [0.0, -0.56, 0.49], "O117": [-1.29, 1.29, -0.83], "O83": [0.89, -0.13, 0.46], "Ga8": [0.51, 1.55, -0.67], "O225": [-1.65, -1.11, 0.68], "In25": [-2.15, 1.05, 1.09], "Ga7": [-1.39, -2.14, -0.88], "O119": [0.35, -2.66, -0.42], "Al168": [1.61, -0.59, 2.22], "In12": [2.2, -1.67, -0.54], "O204": [0.67, 2.82, 0.63], "O253": [1.86, 1.16, -1.78], "O133": [0.05, -1.39, 2.8], "O102": [-1.43, -1.6, -2.65], "O61": [1.82, 1.05, 2.7], "Al146": [-1.49, -2.13, 2.16], "O130": [-0.33, 3.7, -1.68], "O259": [2.78, -1.68, 1.49], "O218": [-0.37, 1.2, -3.77], "O106": [-3.57, 2.35, 0.31], "Al149": [-0.32, 4.14, 0.02], "In39": [-1.97, -0.03, -4.01], "In31": [-2.06, 2.88, -2.31]}, "top, those over 0.1 Å from the start": {"H271": [0.0, 0.0, 0.0], "O117": [-0.85, 0.57, -0.52], "O83": [1.19, -0.14, 0.4], "Ga8": [0.55, 1.76, -0.78], "O225": [-1.97, -1.29, 0.82], "In25": [-2.07, 0.89, 1.2], "Ga7": [-1.37, -2.03, -0.81], "Al168": [1.62, -0.61, 2.11], "O253": [1.92, 1.35, -1.86], "Al146": [-1.46, -2.24, 2.25], "O130": [-0.53, 3.28, -1.41], "O259": [2.84, -1.77, 1.55], "O106": [-3.38, 2.27, 0.22], "Al149": [-0.42, 4.09, 0.17], "In31": [-2.25, 3.16, -2.44]}, "end, those over 0.1 Å from the start": {"H271": [-1.27, 0.4, -1.35], "O117": [-1.09, 1.17, -0.8], "O83": [1.19, -0.16, 0.42], "Ga8": [0.8, 1.36, -0.48], "O225": [-1.8, -1.15, 0.72], "In25": [-2.11, 0.96, 1.18], "Ga7": [-1.33, -2.17, -0.79], "O253": [1.93, 1.28, -1.86], "O102": [-1.41, -1.48, -2.53], "O130": [-0.41, 3.79, -1.69], "O259": [2.83, -1.77, 1.58], "O106": [-3.45, 2.29, 0.27], "In39": [-1.91, 0.01, -4.11], "In31": [-2.09, 3.12, -2.48]}}, "run_times": ["r²SCAN relaxation in our DFT code (270 atoms): 64 s on 16 vCPUs (AMD EPYC).", "r²SCAN single point with a search for lower states in our DFT code, 4 runs (270 to 271 atoms): 129 to 292 s each on 16 vCPUs (AMD EPYC, Intel Xeon).", "sketches of the reaction's routes from a model of springs: 5 s on 2 vCPUs (AMD EPYC).", "searches for saddles and their ends with a learned potential, and not DFT (271 atoms): 16 s on one shared H100.", "r²SCAN single point in our DFT code, 2 runs (271 atoms): 53 to 95 s each on 16 vCPUs (AMD EPYC, Intel Xeon).", "r²SCAN relaxation of a reaction's end in our DFT code, 4 runs (271 atoms): 122 to 194 s each on 16 vCPUs (AMD EPYC, Intel Xeon).", "r²SCAN elastic band in our DFT code (271 atoms): 770 s on 16 vCPUs (AMD EPYC).", "HSE06 relaxation in our DFT code (270 atoms): 32 s on one H200.", "HSE06 single point with a search for lower states in our DFT code (270 atoms): 598 s on 32 vCPUs (AMD EPYC).", "HSE06 relaxation of a reaction's end in our DFT code, 2 runs (271 atoms): 20 to 22 s each on one H200.", "HSE06 elastic band in our DFT code (271 atoms): 87 s on one H200.", "HSE06 single point with a search for lower states in our DFT code, 2 runs (271 atoms): 38 to 42 s each on one H100.", "HSE06 single point with a search for lower states in our DFT code (271 atoms): 36 s on one H200.", "HISS single point with a search for lower states in our DFT code, 3 runs (271 atoms): 52 to 70 s each on one H200.", "HISS single point with a search for lower states in our DFT code (270 atoms): 909 s on 32 vCPUs (Intel Xeon).", "r²SCAN displacements of hydrogen in our DFT code, 3 runs (271 atoms): 192 to 266 s each on 16 vCPUs (AMD EPYC)."]}